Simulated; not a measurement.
{"formula": "ZnMn5S8", "space_group": "F-43m", "property": "magnetic moments under pressure", "method": {"name": "r²SCAN, from cells of slightly less and more volume with the shape and atoms relaxed, at 0 K", "program": "dft", "known_error": "In our tests of r²SCAN on three strongly magnetic metals, the net moment's fall with pressure was within 12% of the measured one in two of them, but three times too small in YFe₂, and in 29 crystals whose d ln m/d ln V was 1 or more, another meta-GGA found no magnetic order in half, and typically differed by a factor of two in the rest."}, "notes": ["r²SCAN can give V, Cr or Mn moments that are too large, or that the real metal lacks, and may then make it far too soft. In one test, on ten metals in which a third or more of the atoms were of those elements and had at least 1 μB, three bulk moduli were 24 to 43% below the measured ones, and the rest within 18%.", "The remaining notes are on the crystal's structure and ground state.", "Without a U, r²SCAN can turn an insulating sulfide or selenide with moments into a metal, as r²SCAN did GaV₄S₈ in our tests, though most such metals had no gap in HSE06 either.", "r²SCAN can give a metal moments that are too large, or that the real one lacks, and can choose the wrong order.", "r²SCAN's large moments on Mn made several metals' volumes over 5% too large in our tests."], "caution": "Some of these results are doubtful; see the notes after them.", "values": {"log_moment_slope_with_log_volume": 0.53, "hydrostatic_bulk_modulus_GPa": 75.6}, "structure": {"cell": {"a": 10.131}, "sites": [["Zn", "4a", 0, 0, 0], ["Mn", "4c", 0.25, 0.25, 0.25], ["Mn", "16e", 0.6238, 0.6238, 0.6238], ["S", "16e", 0.3842, 0.3842, 0.3842], ["S", "16e", 0.8665, 0.8665, 0.8665]], "relaxed_in": "r²SCAN", "starting_structure": "a calculated one from the Alexandria database"}, "ground_state": {"method": "r²SCAN", "program": "dft", "energy_above_hull_meV_per_atom": 34, "magnetic_order": "ferrimagnetic"}, "notes_on_the_results": {"notes": ["With 2% less and more volume (steps of 0.02 in ln V), and the shape and atoms relaxed, in the same magnetic order, the pressure changes by +1.57 and −1.46 GPa, which is a bulk modulus of 75.6 GPa.", "The integral of the spin density's size, which is 1.54 μB per atom, changes by −1.08% when squeezed and by +1.05% when stretched, so d ln m/d ln V is 0.53. The net moment doesn't change.", "In this method a strain lowers the structure's energy, so it is mechanically unstable, and these results are for it with its symmetry kept.", "The remaining notes are on the crystal's structure and ground state.", "The Mn ions lie on a symmetry axis and, by a rough count from the net moment, may have their d level partly filled, and no run started from a Jahn–Teller distortion that alternates from ion to ion. So r²SCAN could have missed a gap that needs such a distortion, or an order of the orbitals or charges."]}, "run_times": {"this_property": ["r²SCAN relaxation in a fixed cell, 3 runs (14 atoms, 7×7×7 k-mesh, spin-polarised): from 25 s (2 steps) to 45 s (3 steps) on 16 vCPUs (Intel Xeon), summing to 96 s."]}}